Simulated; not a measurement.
{"reaction": "RuH2(PF3)4 → RuH(PF3)4 + H", "what": "Loss of H from dihydridotetrakis(trifluorophosphine)ruthenium as a radical, in the gas", "ligands": {"PF3": "trifluorophosphine"}, "about": "Each species is calculated as one uncharged molecule in vacuum, in its lowest form found, whatever its form in a real solid, liquid or vapour. Molecules are chosen to fill series, and some have never been made.", "method": {"program": "The DFT code, in Gaussian basis sets, with all electrons and scalar relativity (X2C).", "structures": "Shapes, conformers and spins were searched with the learned potential OrbMol-v2. The lowest few of each spin were then relaxed in PBE0-D3(BJ), which also gave the harmonic vibrations. That used x2c-TZVPPall on C and H, and the energies' basis on other atoms.", "energies": "Single points on those structures, each with a search for lower electronic states, in x2c-TZVPPall (quadruple zeta from K on) with added diffuse functions, and with no counterpoise correction. Open shells are unrestricted, and so is a singlet where that lowers it. Each species has the spin that is lowest in ωB97M-V, which is the main method. ωB97M(2) is a double hybrid. Its second-order term can fail badly for a partly filled d shell, above all in the first row.", "thermal_terms": "An ideal gas at 1 bar, of rigid rotors with PBE0-D3(BJ)'s unscaled harmonic vibrations. The entropy of modes under about 100 cm⁻¹ is damped by Grimme's formula. Only one conformer counts, so entropies and free energies of floppy molecules are rough. All the methods share these terms, and the spin–orbit shift.", "charges_and_bond_orders": "Intrinsic charges and spin populations come from the DFT code's own form of intrinsic atomic orbitals, and bond orders are Wiberg–Mayer indices in similar orbitals.", "spin_orbit_coupling": "Its shift is that of self-consistent two-component PBE0, in a triple-zeta basis with spin–orbit core potentials on heavy atoms. A light degenerate radical has its first-order lowering instead, and a free F, Cl or Br atom has its hydride's shift plus that lowering (an atom's from the DFT code's built-in PBE atom)."}, "check_against_measurements": "This reaction counts as unchecked, as the check had too few cases like it. On 30 measured transition metals' bond enthalpies (nearly all to F, Cl or methyl, and none of them to Zr or Hf), ωB97M-V is off by a mean of 18 kJ/mol (4.8%), and passes the marks that were set beforehand.", "check_of_the_search": "Of 139 random reactions that were searched again, with 2.5 times the effort and other random starts, 0 of 263 species and 2 of 32 saddles came out over 4 kJ/mol lower. The largest fall in a barrier was 41 kJ/mol (13%). The reaction enthalpies moved by a mean of 0.1 kJ/mol (0.04%). That leaves out 1 whose repeat hadn't ended.", "products_less_reactants": {"enthalpy_at_298_K_kJ_per_mol": {"ωB97M-V": 322.1, "PBE0-D3(BJ)": 302.9, "r²SCAN-D4": 307.7, "ωB97M(2)": 326.3}, "agreement": "The 4 values agree on its sign. They span 23 kJ/mol, or 7% of ωB97M-V's.", "its_parts_kJ_per_mol": {"ωB97M-V electronic energy": 338.0, "spin–orbit shift": -0.1, "PBE0-D3(BJ) zero-point energy": -22.0, "heating to 298 K": 6.1}, "PBE0-D3(BJ)_entropy_at_298_K_J_per_mol_K": 122, "ωB97M-V_Gibbs_energy_at_1_bar_kJ_per_mol": {"298 K": 286, "500 K": 261, "700 K": 235}, "D3(BJ)_dispersion's_part_of_PBE0's_value_kJ_per_mol": -0.9}, "the_broken_bond_in_PBE0-D3(BJ)": {"ligand": "H", "distances_Å": {"Ru–H": 1.634}, "bond_order": 0.53, "relaxed_force_constant_N_per_m": 225, "ligand's_intrinsic_charge_e": -0.19, "ligand's_Bader_charge_e": -0.17, "electronic_energy_to_part_the_unrelaxed_fragments_kJ_per_mol": 327, "their_relaxation_afterwards_kJ_per_mol": {"the rest": -8, "the ligand": 0}}, "ceilings_on_the_rate": {"method": "A rough ceiling, as no path was searched: the equilibrium constant, times the rate at which the two products would rejoin if every collision of hard spheres 5 Å across did so, and at most kT/h. A barrier to rejoining, a change of spin or the need to line up makes the real rate lower, perhaps by powers of ten. It's the forward rate alone, in the high-pressure limit, so a small molecule at a reactor's pressure can be far slower, and a surface far faster. The rates aren't checked against measurements, and an error of 10 kJ/mol changes one 8-fold at 300 °C. The methods share their entropies, whose error can be tenfold too, and isn't in the spread.", "200 °C": {"log10_of_the_rate_per_s": {"ωB97M-V": -18.6, "PBE0-D3(BJ)": -16.5, "r²SCAN-D4": -17.0, "ωB97M(2)": -19.1}, "spread_across_methods_in_powers_of_ten": 2.6, "in_ωB97M-V": {"set_by": "the products' parting", "ΔH_kJ_per_mol": 324, "log10_of_the_prefactor_of_exp(−ΔH/RT)_per_s": 17.2}}, "300 °C": {"log10_of_the_rate_per_s": {"ωB97M-V": -12.4, "PBE0-D3(BJ)": -10.6, "r²SCAN-D4": -11.1, "ωB97M(2)": -12.8}, "spread_across_methods_in_powers_of_ten": 2.1, "in_ωB97M-V": {"set_by": "the products' parting", "ΔH_kJ_per_mol": 325, "log10_of_the_prefactor_of_exp(−ΔH/RT)_per_s": 17.3}}, "400 °C": {"log10_of_the_rate_per_s": {"ωB97M-V": -8.0, "PBE0-D3(BJ)": -6.5, "r²SCAN-D4": -6.9, "ωB97M(2)": -8.3}, "spread_across_methods_in_powers_of_ten": 1.8, "in_ωB97M-V": {"set_by": "the products' parting", "ΔH_kJ_per_mol": 326, "log10_of_the_prefactor_of_exp(−ΔH/RT)_per_s": 17.3}}}, "species": [{"species": "RuH2(PF3)4", "name": "dihydridotetrakis(trifluorophosphine)ruthenium", "formula": "H2F12P4Ru", "spin": "singlet", "spins_tried": ["singlet", "triplet", "quintet"], "starts_relaxed": {"by the learned potential": 30, "by DFT, until clearly higher": 5}, "in_PBE0-D3(BJ)": {"bonds_to_the_centre": [{"ligand": "H", "count": 2, "distances_Å": {"Ru–H": 1.634}, "bond_order": 0.53, "relaxed_force_constant_N_per_m": 225, "ligand's_intrinsic_charge_e": -0.19}, {"ligand": "PF3", "count": 2, "distances_Å": {"Ru–P": 2.208}, "bond_order": 0.65, "relaxed_force_constant_N_per_m": 236, "ligand's_intrinsic_charge_e": 0.16}, {"ligand": "PF3", "count": 2, "distances_Å": {"Ru–P": 2.241}, "bond_order": 0.65, "relaxed_force_constant_N_per_m": 211, "ligand's_intrinsic_charge_e": 0.1}], "angles_degrees": {"H–Ru–H": [85], "H–Ru–P": [78, 79, 80, 88, 90, 173, 175], "P–Ru–P": [97, 99, 101, 150]}, "centre's_charge_e": {"intrinsic": -0.14, "Bader": 0.1}, "dipole_moment_D": 0.02, "highest_filled_level_eV": -8.67, "orbital_gap_eV": 7.94, "zero_point_energy_kJ_per_mol": 154.5, "entropy_at_298_K_J_per_mol_K": 631, "strongest_harmonic_infrared_bands_[cm⁻¹,km/mol]": [[872, 392], [880, 343], [907, 618], [918, 968], [926, 592]], "atoms_Å": "Ru 0.000 0.000 0.000; H -1.106 -0.176 -1.190; H 0.806 0.931 -1.074; F -1.441 2.648 -1.119; P -1.132 1.886 0.194; F -2.571 1.874 0.786; F -0.560 3.082 1.011; F -1.839 -0.726 2.642; P -1.239 -1.312 1.329; F -2.536 -1.957 0.763; F -0.603 -2.600 1.937; F 0.905 -1.321 -2.787; P 0.931 -1.563 -1.257; F 2.440 -1.914 -1.118; F 0.357 -3.010 -1.253; F 2.426 1.753 1.335; P 1.638 0.419 1.470; F 1.307 0.518 2.992; F 2.856 -0.545 1.576"}}, {"species": "RuH(PF3)4", "name": "hydridotetrakis(trifluorophosphine)ruthenium", "formula": "HF12P4Ru", "spin": "doublet", "⟨S²⟩_in_ωB97M-V": 0.753, "spins_tried": ["doublet", "quartet"], "starts_relaxed": {"by the learned potential": 22, "by DFT, until clearly higher": 5}, "in_PBE0-D3(BJ)": {"bonds_to_the_centre": [{"ligand": "H", "count": 1, "distances_Å": {"Ru–H": 1.64}, "bond_order": 0.53, "relaxed_force_constant_N_per_m": 220, "ligand's_intrinsic_charge_e": -0.2}, {"ligand": "PF3", "count": 2, "distances_Å": {"Ru–P": 2.227}, "bond_order": 0.69, "relaxed_force_constant_N_per_m": 208, "ligand's_intrinsic_charge_e": 0.11}, {"ligand": "PF3", "count": 1, "distances_Å": {"Ru–P": 2.244}, "bond_order": 0.68, "relaxed_force_constant_N_per_m": 207, "ligand's_intrinsic_charge_e": 0.07}, {"ligand": "PF3", "count": 1, "distances_Å": {"Ru–P": 2.188}, "bond_order": 0.8, "relaxed_force_constant_N_per_m": 231, "ligand's_intrinsic_charge_e": 0.08}], "angles_degrees": {"H–Ru–P": [78, 91, 172], "P–Ru–P": [96, 98, 100, 152]}, "centre's_charge_e": {"intrinsic": -0.15, "Bader": 0.05}, "centre's_intrinsic_spin_population": 0.55, "dipole_moment_D": 0.4, "highest_filled_level_eV": -6.61, "orbital_gap_eV": 2.86, "zero_point_energy_kJ_per_mol": 132.5, "entropy_at_298_K_J_per_mol_K": 638, "strongest_harmonic_infrared_bands_[cm⁻¹,km/mol]": [[505, 372], [869, 869], [893, 276], [913, 1140], [916, 495]], "atoms_Å": "Ru 0.000 0.000 0.000; H -0.311 0.500 -1.530; F 2.538 -0.088 -2.025; P 2.035 0.564 -0.706; F 2.289 2.052 -1.081; F 3.312 0.328 0.154; F -3.051 -0.461 -1.013; P -2.208 0.280 0.063; F -3.062 -0.099 1.309; F -2.768 1.714 -0.164; F 1.738 -1.114 2.577; P 0.419 -0.392 2.170; F 0.520 0.815 3.153; F -0.573 -1.263 2.996; F -0.988 -3.100 -0.007; P 0.024 -2.093 -0.638; F 1.319 -2.942 -0.435; F -0.229 -2.445 -2.133"}}, {"species": "H", "name": "hydrogen atom", "formula": "H", "smiles": "[H]", "spin": "doublet", "⟨S²⟩_in_ωB97M-V": 0.75}], "run_times": ["search over shapes, conformers and spins, with the learned potential OrbMol-v2, 2 runs (18 to 19 atoms): 108 to 191 s each on 4 vCPUs (AMD EPYC).", "PBE0-D3(BJ) relaxations and vibrations, in the DFT code, 2 runs (18 to 19 atoms): 1,059 to 2,758 s each on 16 vCPUs (AMD EPYC).", "single points in four functionals, with PBE0's charges and bond orders, in the DFT code, 2 runs (18 to 19 atoms): 147 to 156 s each on 16 vCPUs (AMD EPYC).", "PBE0-D3(BJ) relaxations and vibrations, in the DFT code (1 atoms): 4 s on 4 vCPUs (Intel Xeon).", "single points in four functionals, with PBE0's charges and bond orders, in the DFT code (1 atoms): 7 s on 4 vCPUs (Intel Xeon).", "PBE0 single points without and with spin–orbit coupling, in the DFT code, 2 runs (18 to 19 atoms): 33 to 208 s each on 8 vCPUs (AMD EPYC).", "PBE0 single points without and with spin–orbit coupling, in the DFT code (1 atoms): 3 s on 4 vCPUs (AMD EPYC).", "PBE0-D3(BJ) single points of the two unrelaxed fragments, in the DFT code (18 atoms): 44 s on 8 vCPUs (Intel Xeon)."]}